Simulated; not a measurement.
{"formula": "Cr2CoNi3", "space_group": "P2/c", "property": "orbital make-up of the electronic states", "method": {"name": "r²SCAN, with Löwdin's projections of the states", "program": "our DFT code", "known_error": "In our tests on 61 crystals, our DFT code and VASP agreed within 0.05 eV on a centre and 1 point on a share nine times in ten, but another choice of orbitals often changes a share by 10 to 60% of itself, and typically moves a centre by 0.1 eV, or by 0.3 for an early metal's d and 0.7 for a metal's p."}, "notes": ["Our DFT code projects the states on free atoms' orbitals, made orthogonal by Löwdin's method, and our own script averages over energy, so counts and shares are approximate.", "A shell's centre is the mean energy of the middle 80% of its filled states, over all its element's atoms, and its marks are the means around their 10% and 90% points. Its count includes its share of the bonds, so a formally empty shell has one too.", "Energies are from the Fermi level, and states are counted down to −12 eV, or −17 for Cr 3d. A shell may have gaps between its marks, so its centre is a mean and needn't be a level. Weight in a distant band can pull a mark far out, and the centre too.", "Densities of states are of both spins, and are converged to about 5%, except beside narrow peaks and in dips. Those at the Fermi level are averaged over about 0.1 eV, so beside a steep edge they take in its tail.", "The rest of the states lies in shells that aren't named, such as most elements' outer s, or in no orbital, as between the atoms. Most metals' empty p shells aren't projected on, so their neighbours' counts and shares take in part of that weight.", "The remaining notes are on the crystal's structure and ground state.", "r²SCAN puts the magnetic metals Cr, Fe and Co too low in energy beside many of their compounds, so one that has been made can seem unstable, most of all where that element is among its competing phases.", "r²SCAN can give a metal moments that are too large, or that the real one lacks, and can choose the wrong order.", "r²SCAN's large moments on Cr made several metals' volumes over 5% too large in our tests."], "values": {"filled_shells": {"Cr 3d": {"electrons_per_atom": 5.1, "centre_eV": -2.36, "lower_mark_eV": -4.5, "upper_mark_eV": -0.5}, "Co 3d": {"electrons_per_atom": 7.7, "centre_eV": -2.9, "lower_mark_eV": -4.6, "upper_mark_eV": -0.7}, "Ni 3d": {"electrons_per_atom": 8.8, "centre_eV": -2.19, "lower_mark_eV": -4.0, "upper_mark_eV": -0.7}}, "states_at_the_fermi_level_per_eV_per_atom": 0.98, "mean_states_per_eV_per_atom_in_ranges_from_the_fermi_level": {"−1.5 to 0 eV": 1.51, "−0.3 to 0 eV": 0.95, "0 to 0.3 eV": 1.0, "0 to 1.5 eV": 0.78}, "shares_at_the_fermi_level_percent": {"Ni 3d": 43, "Cr 3d": 31, "Co 3d": 18, "the rest": 8}, "states_at_the_fermi_level_per_eV_per_atom_of_its_element": {"Cr 3d": 0.92, "Co 3d": 1.04, "Ni 3d": 0.83}}, "structure": {"cell": {"a": 4.362, "b": 7.546, "c": 4.397, "beta": 110.03}, "sites": [["Cr", "2e", 0, 0.0912, 0.25], ["Cr", "2f", 0.5, 0.5921, 0.25], ["Co", "2e", 0, 0.746, 0.25], ["Ni", "2e", 0, 0.4185, 0.25], ["Ni", "2f", 0.5, 0.2491, 0.25], ["Ni", "2f", 0.5, 0.9203, 0.25]], "relaxed_in": "r²SCAN", "starting_structure": "a calculated one from the Alexandria database"}, "ground_state": {"method": "r²SCAN", "program": "our DFT code", "energy_above_hull_meV_per_atom": 107, "magnetic_order": "antiferromagnetic"}, "notes_on_the_results": {"notes": ["Within 1.5 eV of the Fermi level the density of states, per eV and atom and averaged over about 0.1 eV, is highest (2.13) at the lower end of that range. Within 1.5 eV of the Fermi level it is lowest (0.51) at +1.15 eV."]}, "run_times": {"this_property": ["Our DFT code, r²SCAN single point with density of states (12 atoms, 405 k-points, 2,304-point k-mesh for the density of states, spin-polarised): 11 min on 16 vCPUs (Intel Xeon)."]}}